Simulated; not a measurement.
{"formula": "BaP2O6", "space_group": "P2_12_12_1", "property": "piezoelectric response", "method": {"name": "r²SCAN, from the Berry phases and stresses of strained cells, the Born charges and the vibrations at Γ, at 0 K", "program": "dft", "known_error": "In our tests of r²SCAN on three crystals like wurtzite, d₃₃ was 2 to 20% from the measured one, and a soft crystal's coefficients, or those whose electrons' and atoms' parts largely cancel, can be much further off."}, "notes": ["The coefficients are the independent ones of one domain, in Voigt's notation, with x along a and y in the plane of a and b. e is for a held strain, and d for a free crystal.", "The remaining notes are on the crystal's structure and ground state.", "The gap in r²SCAN is typically 20 to 30% too narrow, by our tests."], "structure": {"cell": {"a": 4.511, "b": 8.35, "c": 13.434}, "sites": [["Ba", "4a", 0.0107, 0.0554, 0.124], ["P", "4a", 0.0368, 0.3234, 0.6536], ["P", "4a", 0.0412, 0.9711, 0.3952], ["O", "4a", -0.0003, 0.868, 0.7402], ["O", "4a", 0.0249, 0.882, 0.2994], ["O", "4a", 0.0309, 0.66, 0.8829], ["O", "4a", 0.0384, 0.3814, 0.0127], ["O", "4a", 0.1319, 0.6391, 0.1155], ["O", "4a", 0.1342, 0.9558, 0.9154]], "relaxed_in": "r²SCAN", "starting_structure": "a measured one from the Crystallography Open Database"}, "values": {"largest_longitudinal_e_C_per_m2": 0.06, "largest_longitudinal_d_pC_per_N": 1.1, "largest_shear_d_pC_per_N": 3.7, "size_of_hydrostatic_d_pC_per_N": 0.0, "largest_longitudinal_g_mV_m_per_N": 16.5, "largest_thickness_coupling_k2_percent": 0.1, "largest_shear_thickness_coupling_k2_percent": 0.3, "largest_clamped_film_e31f_C_per_m2": 0.12, "largest_harvesting_figure_GPa": 0.2, "e_C_per_m2": {"e14": 0.03, "e25": 0.11, "e36": 0.01}, "d_pC_per_N": {"d14": 1.6, "d25": 3.7, "d36": 0.5}, "elastic_constants_GPa": {"C11": 133, "C12": 32.3, "C13": 25.2, "C22": 77.3, "C23": 23.7, "C33": 83.7, "C44": 15.5, "C55": 29.6, "C66": 26.9}}, "ground_state": {"method": "r²SCAN", "program": "dft", "energy_above_hull_meV_per_atom": 0, "magnetic_order": "none"}, "notes_on_the_results": {"notes": ["The longitudinal e is largest in size along (x, y, z) = (0.58, 0.58, 0.58), at +0.06 C/m². Of that, −0.05 comes from the electrons with the atoms held, and +0.11 from the atoms' shifts.", "A plate's most nearly longitudinal thickness vibration has a coupling k² of up to 0.1%, with the plate's normal along (x, y, z) = (0.46, 0.61, 0.64). Along it, the static permittivity with the cell held is 7.4, and the stiffness against stretching is 77 GPa. A shear thickness vibration's k² is up to 0.3%, with the normal along (x, y, z) = (0.63, 0.77, 0.00). Its motion is along (x, y, z) = (0.00, 0.00, 1.00), with an e of 0.07 C/m² in size and a stiffness at zero field of 21.1 GPa. The static permittivity along that normal is 8.1.", "In a film that its substrate holds in the plane, the transverse coefficient e₃₁,f, which is the charge on its faces for a stretch in the plane, is up to 0.12 C/m² in size, with the film's normal along (x, y, z) = (0.25, 0.92, 0.31). With that normal, e₃₁,f is −0.12 C/m² for a stretch along (x, y, z) = (0.71, 0.04, −0.70), against +0.06 for one across that. Of the −0.12, +0.04 comes from the electrons with the atoms held, and −0.16 from the atoms' shifts. The harvesting figure e₃₁,f²/ε is up to 0.2 GPa, with the normal along (x, y, z) = (0.25, 0.91, 0.32), where the film's relative permittivity is 7.5.", "In size, the largest longitudinal d is 1.1 pC/N, along (x, y, z) = (0.58, 0.58, 0.58). The largest voltage coefficient g of a plate with electrodes on its faces, which is d over the free crystal's permittivity, both along its normal, is 16.5 mV m/N, along (x, y, z) = (0.56, 0.56, 0.61). The largest shear coefficient of any cut is 3.7 pC/N in size, with the field along b, and the shear in the plane normal to the field. The crystal isn't polar, so an equal pressure on all sides gives no polarisation."]}, "run_times": {"this_property": ["r²SCAN DFPT Γ-point phonons, permittivity and Born charges with their ground state (36 atoms, 24 k-points, further k-points of its own for the field's response): 4.1 min on 16 vCPUs (AMD EPYC).", "r²SCAN single point with Berry-phase polarisation (36 atoms, 36 k-points): 2.9 min on 4 vCPUs (AMD EPYC).", "r²SCAN single point with Berry-phase polarisation, 6 runs (36 atoms, 36 k-points): 62 s to 1.9 min each on 16 vCPUs (AMD EPYC), summing to 7.9 min.", "Together these used 3.4 vCPU-hours."]}}